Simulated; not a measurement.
{"formula": "SnF3", "space_group": "Fm-3m", "property": "lattice thermal conductivity", "of": {"temperature_K": 300}, "method": {"name": "harmonic phonons by finite displacements in r²SCAN", "program": "Our DFT code for the forces and phonopy 4.13 for the interpolation, with our own scripts for the force constants and sums", "known_error": "In our tests of r²SCAN, 11 of 136 crystals with a measured structure had an imaginary mode, and in 7 crystals whose lowest mode was at 20i to 73i cm⁻¹, VASP's lay within 9 cm⁻¹ of it."}, "notes": ["The values leave out spin–orbit coupling.", "The remaining notes are on the crystal's structure and ground state.", "A real form can lie above another if it is made at high pressure or temperature. DFT can also misrank two forms, as r²SCAN puts rutile above anatase, and hcp Co above bcc.", "The gap of a halide in r²SCAN is typically 25 to 35% too narrow, by our tests."], "caution": "The crystal's structure or ground state is in some doubt; see the notes after the results.", "values": {"conductivity_W_per_m_K": null}, "structure": {"cell": {"a": 8.703}, "sites": [["Sn", "4a", 0, 0, 0], ["Sn", "4b", 0.5, 0.5, 0.5], ["F", "24e", 0.2273, 0, 0]], "relaxed_in": "r²SCAN", "starting_structure": "a calculated one from the Materials Project"}, "ground_state": {"method": "r²SCAN", "program": "our DFT code", "energy_above_hull_meV_per_atom": 36, "magnetic_order": "none"}, "notes_on_the_results": {"notes": ["No conductivity was calculated, since the Boltzmann equation needs every phonon to be real.", "There are imaginary modes at 6 of the 6 wavevectors that were calculated. The lowest calculated mode is 56i cm⁻¹ at X. It has 63% of its kinetic energy on F and 37% on Sn, and moves the atoms mostly along the wavevector. F moves furthest. So the crystal would distort at 0 K, unless zero-point motion prevents it. Heat can make such a structure stable, which harmonic phonons can't show.", "The remaining notes are on the crystal's structure and ground state.", "The crystal lies 36 meV per atom above another structure of this formula, one built by analogy with a form of SnGeF₆, in space group C2/c."]}, "run_times": {"this_property": ["Our DFT code, r²SCAN single point, 5 runs (8 atoms, 128 k-points): 8 to 19 s each on 4 vCPUs (AMD EPYC), summing to 81 s.", "Our DFT code, r²SCAN single point, 17 runs: from 10 s (16 atoms, 64 k-points) to 32 s (32 atoms, 32 k-points) on 16 vCPUs (AMD EPYC), summing to 5.2 min.", "Our DFT code, r²SCAN DFPT permittivity and Born charges with their ground state (8 atoms, 4×4×4 k-mesh, further k-points of its own for the field's response): 15 s on 4 vCPUs (AMD EPYC).", "phonopy, phonon spectrum and thermal properties from given force constants (8 atoms): 3 s on 4 vCPUs (AMD EPYC).", "phonopy, phonon density of states from given force constants (8 atoms): 3 s on 4 vCPUs (AMD EPYC).", "Together these used 89 vCPU-minutes."]}}